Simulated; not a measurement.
{"formula": "Ba3Ho2Cu2PtO10", "space_group": "C2/m", "property": "orbital make-up of the electronic states", "method": {"name": "r²SCAN+U (U = 3 eV on Cu), with Löwdin's projections of the states", "program": "our DFT code", "known_error": "In our tests on eleven compounds of Cr to Ni, VASP's U, which acts on other orbitals than our DFT code's, gave the d states 1 to 9 points more of the valence edge, in one made the lowest empty state another band's, and moved the d states' centre up by up to 0.4 eV and the anion's p down by up to 0.6 in the five where those were compared, while another choice of orbitals often changes a share by 10 to 60% of itself."}, "notes": ["Our DFT code projects the states on free atoms' orbitals, made orthogonal by Löwdin's method, and our own script averages over energy, so counts and shares are approximate.", "A shell's centre is the mean energy of the middle 80% of its filled states, over all its element's atoms, and its marks are the means around their 10% and 90% points. Its count includes its share of the bonds, so a formally empty shell has one too.", "What a shell has below the lowest energy that is counted, as in the 2s bands of N, O and F, is left out, so its count can be short.", "Energies are from the valence-band top, and states are counted down to −12 eV, or −17 for Ba 5p. A shell may have gaps between its marks, so its centre is a mean and needn't be a level. Weight in a distant band can pull a mark far out, and the centre too.", "The U lowers the filled states of the shell that it acts on and raises the empty ones, so these figures depend on its size.", "The shares of the highest filled and the lowest empty state are means over any states that are degenerate with them. Those within 0.3 eV can differ, since a flatter band nearby can outweigh that state.", "The rest of the states lies in shells that aren't named, such as most elements' outer s, or in no orbital, as between the atoms. Most metals' empty p shells aren't projected on, so their neighbours' counts and shares take in part of that weight.", "The empty d shell of Ba is projected on for the shares, and not for the counts.", "The d shells of Ba and Ho are wide enough to take in part of the neighbours' states, so their weight in the filled states can be too high.", "These states are calculated without spin–orbit coupling, which would split Ba 5p and Pt 5d.", "The remaining notes are on the crystal's structure and ground state.", "Ho is calculated as trivalent, with its 4f electrons held in the core, so their moment and levels are left out. Its PAW file is pslibrary's, regenerated with an added f projector that was set by agreement with VASP.", "The ground state's band edges weren't searched for again with spin–orbit coupling, so its gap with that may be too wide. VASP's runs for spin–orbit coupling didn't start from the ground state's filling of the orbitals, and with a U they may have ended in others.", "In our tests on ten oxides and oxychlorides of divalent Cu, the gap in r²SCAN with a U missed measured ones by 0.4 eV on average, and was from 1.0 too narrow to 0.4 too wide.", "With spin–orbit coupling a gap in r²SCAN+U is usually too narrow, so it needn't be nearer the real one than the gap without.", "The ground state's values with spin–orbit coupling are our DFT code's without it, plus the changes that VASP finds in r²SCAN+U, since our DFT code can't add it with our PAW files that hold 4f electrons in the core.", "r²SCAN+U can choose the wrong magnetic order, or give one to a crystal that really has none.", "Where Cu is beyond divalent, the gap and the moments can be false: r²SCAN with a U gave both to LaCuO₃, whose films are paramagnetic metals (Wang et al., arXiv:2504.07369, 2025)."], "caution": "The crystal's structure or ground state is in some doubt; see the notes after the results.", "structure": {"cell": {"a": 12.464, "b": 5.811, "c": 7.364, "beta": 105.7}, "sites": [["Ba", "2a", 0, 0, 0], ["Ba", "4i", 0.1522, 0, 0.5374], ["Ho", "4i", 0.3107, 0, 0.1259], ["Cu", "4i", 0.4092, 0, 0.797], ["Pt", "2d", 0, 0.5, 0.5], ["O", "4i", 0.3333, 0, 0.4521], ["O", "8j", 0.0184, 0.2802, 0.7199], ["O", "8j", 0.1836, 0.2707, 0.1268]], "relaxed_in": "r²SCAN+U (U = 3 eV on Cu)", "starting_structure": "a calculated one from the Materials Project"}, "values": {"filled_shells": {"Ba 5p": {"electrons_per_atom": 5.9, "centre_eV": -11.24, "lower_mark_eV": -11.7, "upper_mark_eV": -9.6}, "Ho 5d": {"electrons_per_atom": 1.3, "centre_eV": -2.86, "lower_mark_eV": -5.6, "upper_mark_eV": -1.2}, "Cu 3d": {"electrons_per_atom": 9.3, "centre_eV": -3.84, "lower_mark_eV": -5.5, "upper_mark_eV": -1.7}, "Pt 5d": {"electrons_per_atom": 7.7, "centre_eV": -3.7, "lower_mark_eV": -6.0, "upper_mark_eV": -0.2}, "O 2p": {"electrons_per_atom": 5.1, "centre_eV": -2.49, "lower_mark_eV": -5.2, "upper_mark_eV": -0.7}}, "shares_within_0.3_eV_of_the_valence_band_top_percent": {"O 2p": 57, "Pt 5d": 31, "Cu 3d": 5, "Ba 5d": 2, "Ho 5d": 1, "the rest": 3}, "shares_within_0.3_eV_of_the_conduction_band_bottom_percent": {"Cu 3d": 57, "O 2p": 33, "Ho 5d": 2, "Ba 5d": 2, "Pt 5d": 1, "the rest": 5}, "shares_of_the_highest_filled_state_percent": {"O 2p": 64, "Pt 5d": 23, "Cu 3d": 7, "Ba 5d": 2, "Ho 5d": 1, "the rest": 3}, "shares_of_the_lowest_empty_state_percent": {"Cu 3d": 58, "O 2p": 32, "Ho 5d": 3, "Ba 5d": 2, "the rest": 6}}, "ground_state": {"method": "r²SCAN+U", "program": "our DFT code", "energy_above_hull_meV_per_atom": 0, "magnetic_order_without_4f_moments": "antiferromagnetic"}, "notes_on_the_results": {"notes": ["The highest energy at which Ba 5p holds most of the states is −10.58 eV, and the next band begins 4.25 eV above that.", "The remaining notes are on the crystal's structure and ground state.", "The electrons with a U may settle in several states, and this is the lowest that a search found in this cell."]}, "run_times": {"this_property": ["Our DFT code, r²SCAN+U single point with density of states, 2 runs (18 atoms, 100 k-points, 968-point k-mesh for the density of states, spin-polarised): 2.9 to 3.1 min each on 16 vCPUs (AMD EPYC).", "Of these, the runs added for the analysis of the shells (methods run: r²SCAN+U) used 50 vCPU-minutes.", "Of these, the runs added for the analysis of the band edges (methods run: r²SCAN+U) used 47 vCPU-minutes.", "A calculation may also rest on runs that weren't added for it."]}}